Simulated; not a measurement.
{"formula": "Fe3Al", "space_group": "P4/mmm", "property": "plasma frequency and Fermi velocity", "method": {"name": "r²SCAN", "program": "The DFT code and BoltzTraP2 26.3.1", "known_error": "In our tests on 28 metals, its plasma frequencies missed the measured ones by 13% in the median and were mostly too high, most of all in the magnets Fe and FeSn, at 1.7 and 2.6 times the measured."}, "notes": ["BoltzTraP2 interpolated the bands from 360 irreducible k-points. The sums over the Fermi surface are at 300 K, without spin–orbit coupling. The plasma frequency is Drude's, unscreened. All electrons are taken to have one mean free path λ, which isn't calculated. Correlations that make electrons heavier are left out.", "These are the figures of the magnetic order that is given, and can change much with that order.", "The remaining notes are on the crystal's structure and ground state.", "r²SCAN puts the magnetic metals Cr, Fe and Co too low in energy beside many of their compounds, so one that has been made can seem unstable, most of all where that element is among its competing phases.", "r²SCAN can give a metal moments that are too large, or that the real one lacks, and can choose the wrong order."], "caution": "The crystal's structure or ground state is in some doubt; see the notes after the results.", "structure": {"cell": {"a": 3.02, "c": 5.355}, "sites": [["Fe", "1a", 0, 0, 0], ["Fe", "2h", 0.5, 0.5, 0.2387], ["Al", "1b", 0, 0, 0.5]], "relaxed_in": "r²SCAN", "starting_structure": "a calculated one from the Alexandria database"}, "values": {"plasma_frequency_eV": 5.14, "rms_fermi_velocity_1e5_m_per_s": 5.25, "resistivity_times_mean_free_path_1e-16_ohm_m2": 11.9, "lowest_plasma_frequency_eV": 4.74, "highest_plasma_frequency_eV": 5.33, "resistivity_times_mean_free_path_along_best_axis_1e-16_ohm_m2": 11.1, "resistivity_times_mean_free_path_along_worst_axis_1e-16_ohm_m2": 14.1, "spin_polarisation_of_current_percent": 75}, "ground_state": {"method": "r²SCAN", "program": "dft", "energy_above_hull_meV_per_atom": 49, "magnetic_order": "ferromagnetic"}, "notes_on_the_results": {"notes": ["The plasma frequency is 5.33 eV in the ab plane and 4.74 along c, with a root mean square of 5.14.", "The resistivity times λ is 11.1 × 10⁻¹⁶ Ω m² in the ab plane and 14.1 along c, with a harmonic mean of 11.9.", "The mean plasma frequency is 4.80 eV for the majority spin and 1.82 eV for the minority spin, which add in squares. In these sums the two spins have 0.17 and 0.28 states per eV and atom, with root-mean-square velocities of 7.97 and 2.36 × 10⁵ m/s. With one relaxation time, the current's spin polarisation is 75%, in favour of the majority spin.", "The remaining notes are on the crystal's structure and ground state.", "The crystal lies 49 meV per atom above another structure of this formula, one from our own calculations in space group R-3m."]}, "run_times": {"this_property": ["r²SCAN single point with band energies, 3 runs (4 atoms, 4,356 k-points, spin-polarised): from 5 s (bands at 360 k-points) to 14 s (bands at 147 k-points) on 16 vCPUs, summing to 24 s.", "BoltzTraP2, band interpolation and Boltzmann transport, 2 runs (4 atoms, 10 bands): 33 s (147 irreducible k-points) and 38 s (360 irreducible k-points) on 4 vCPUs (Intel Xeon).", "Together these used 11 vCPU-minutes."]}}